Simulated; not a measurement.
{"formula": "Rb3InPu3S8", "space_group": "R-3m", "property": "magnetic ground state among collinear orders", "method": {"name": "r²SCAN+rVV10", "program": "dft", "known_error": "On compounds of Ce, Yb and the actinides in our tests, it told rightly whether a magnet has a net moment or is an antiferromagnet in 29 of 41, and gave moments to 30 of 43 that have no magnetic order."}, "notes": ["The moments are spins alone, and a site's is that within a sphere whose radius is about 0.4 of its atom's shortest bond.", "A label such as S1 counts that element's sites, in the structure's order.", "The values with spin–orbit coupling rest on a further run, with no atom moved and the spins started along c. All the others leave it out. A small change in an actinide's spin doesn't show that the coupling matters little.", "The polarisation is averaged over about 0.1 eV.", "A partly filled 5f shell has several states in r²SCAN, and a calculation can end in one that is up to 0.1 eV per atom above the lowest, with another gap and another ranking of the magnetic orders.", "The moments on plutonium are the spins alone, without the orbital moment, which opposes the spin and is usually as large or larger. The real moments on plutonium, and their order, may be quite different, or they may vanish. With five 5f electrons plutonium's real moment is about 1 μB at most, and with six it is zero, so a larger spin here doesn't mean a larger real moment.", "r²SCAN+rVV10 can give a metal moments that are too large, or that the real one lacks, and can choose the wrong order."], "caution": "Some of these results are doubtful; see the notes after them.", "structure": {"cell": {"a": 8.071, "c": 23.102}, "sites": [["Rb", "9d", 0.5, 0, 0.5], ["In", "3a", 0, 0, 0], ["Pu", "9e", 0.5, 0, 0], ["S", "6c", 0, 0, 0.2684], ["S", "18h", 0.1618, 0.8382, 0.0622]], "relaxed_in": "r²SCAN+rVV10", "starting_structure": "a calculated one from the Alexandria database"}, "values": {"magnetic_order": "ferromagnetic", "kind_of_order_is_decided_in_this_method": false, "net_moment_μB_per_formula_unit": 14.0, "magnetisation_T": 0.38, "site_moments_μB": {"Pu": 4.51, "S1": -0.08, "S2": -0.06}, "spin_polarisation_at_fermi_level_percent": 100, "whole_band_gap_of_the_insulating_spin_eV": 2.19, "with_spin_orbit": {"sizes_of_spin_moments_μB": {"Pu": 4.32}, "net_spin_moment_μB_per_formula_unit": 13.56}, "without_it_on_the_same_k_points": {"sizes_of_spin_moments_μB": {"Pu": 4.51}, "net_spin_moment_μB_per_formula_unit": 14.0}, "list_of_orders": [{"order": "parallel spins", "energy_meV_per_magnetic_atom": 0}, {"order": "spins opposed in none of the Pu–Pu pairs at 4.04 Å and all at 8.05 Å", "energy_meV_per_magnetic_atom": 0.0}, {"order": "spins opposed in 1/3 of the Pu–Pu pairs at 4.04 Å and 5/6 at 8.05 Å", "energy_meV_per_magnetic_atom": 24}, {"order": "spins opposed in 1/3 of the Pu–Pu pairs at 4.04 Å and 2/3 at 8.05 Å", "energy_meV_per_magnetic_atom": 24}]}, "ground_state": {"method": "r²SCAN+rVV10", "program": "dft", "energy_above_hull_meV_per_atom": 34}, "notes_on_the_results": {"notes": ["By their coarse meshes of k-points, the list's energies can be several meV off.", "The magnetic order is undecided, since the lowest states are too close to rank with confidence. One of them has opposed spins and no net moment, and the values are for another.", "This is the lowest state found from six collinear starts. The list's distances and energies, per Pu, are from rougher runs with fewer k-points, on the structure relaxed from parallel spins. With the full k-points, and relaxed only where that promised a gain, the best other state lies within 0.1 meV per Pu of it. The list leaves out further states, from +45 up.", "The ground state's Fermi level lies less than 0.1 eV below a gap of about 0.4 eV, with 1 hole between them for every 15 atoms. It is a half-metal, with its gap in the minority spin. r²SCAN puts the filled 5f levels of plutonium too high and the empty ones too low, which can close a gap, and then makes its magnetic order and spin polarisation unreliable.", "Spin–orbit coupling takes the ground state's density of states at the Fermi level from 0.55 to 0.68 per eV per atom."]}}